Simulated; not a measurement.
{"formula": "Sc2Fe", "space_group": "P-1", "property": "magnetic ground state among collinear orders", "method": {"name": "r²SCAN", "program": "dft", "known_error": "On metals of V to Ni other than oxides and halides in our tests, it told rightly whether a magnet has a net moment or is an antiferromagnet in 82 of 96, made strong magnets' net moments 14% too large on average, and gave moments to 13 of 22 that have no magnetic order. Its competing phases and elements may have used any of our builds. Put on one zero, their energies agreed within 0.13 meV per atom in nine of ten, but about one magnetic run in fifty ended in another state."}, "notes": ["The moments are spins alone, and a site's is that within a sphere whose radius is about 0.4 of its atom's shortest bond.", "A label such as Sc2 counts that element's sites, in the structure's order.", "r²SCAN puts the magnetic metals Cr, Fe and Co too low in energy beside many of their compounds, so one that has been made can seem unstable, most of all where that element is among its competing phases.", "Plain r²SCAN's moments in the antiferromagnetic metals that we tested were about right where the measured ones are large, but 1 to 2 μB too high where those are about 2 μB or less. Plain r²SCAN also gives moments, small or large, to many metals that have no magnetic order."], "caution": "Some of these results are doubtful; see the notes after them.", "values": {"magnetic_order": "antiferromagnetic", "kind_of_order_is_decided_in_this_method": false, "net_moment_μB_per_formula_unit": 0.0, "site_moments_μB": {"Sc2": [0.12, -0.12], "Sc1": [0.23, -0.23], "Fe": [2.31, -2.31]}, "list_of_orders_from_another_structure_or_filling": [{"order": "parallel spins on Fe", "energy_meV_per_magnetic_atom": 0}, {"order": "spins opposed in none of the Fe–Fe pairs at 2.74 Å and 1/4 at 4.65 Å", "energy_meV_per_magnetic_atom": 1.1}, {"order": "spins opposed in none of the Fe–Fe pairs at 2.74 Å and half at 4.65 Å", "energy_meV_per_magnetic_atom": 18.0}, {"order": "spins opposed in none of the Fe–Fe pairs at 2.74 Å and all at 4.65 Å", "energy_meV_per_magnetic_atom": 49}, {"order": "the ground state's order (spins opposed in half of the Fe–Fe pairs at 2.74 Å and half at 4.65 Å)", "energy_meV_per_magnetic_atom": 78}, {"order": "spins opposed in all of the Fe–Fe pairs at 2.74 Å and all at 4.65 Å", "energy_meV_per_magnetic_atom": 103}]}, "structure": {"cell": {"a": 5.344, "b": 5.388, "c": 5.431, "alpha": 118.35, "beta": 107.43, "gamma": 102.24}, "sites": [["Sc", "2i", 0.0048, 0.3294, 0.1727], ["Sc", "2i", 0.3468, 0.1837, 0.665], ["Fe", "2i", 0.496, 0.7818, 0.7824]], "relaxed_in": "r²SCAN", "starting_structure": "a calculated one from the Alexandria database"}, "ground_state": {"method": "r²SCAN", "program": "dft", "energy_above_hull_meV_per_atom": 108}, "notes_on_the_results": {"notes": ["By their coarse meshes of k-points, the list's energies can be several meV off.", "The runs in the list of orders had another structure, spin state or filling of the orbitals than the ground state, so their energies don't measure the coupling of its spins.", "The crystal's relaxation began in space group I4/mcm with 6 atoms in the primitive cell, and didn't keep that symmetry.", "The magnetic order is undecided, since the lowest states are too close to rank with confidence. One of them has a net moment of 0.5 μB per formula unit, and the values are for another. Spins are parallel out to 2.39 Å, and opposed in all of the Fe–Fe pairs at 3.15 Å. The spins form (010) layers 1.9 to 2.4 Å apart, two up and two down. In the usual tetragonal axes of the undistorted crystal, they are (101) layers.", "This is the lowest state found from 17 collinear starts. The list's distances and energies, per Fe, are from rougher runs with fewer k-points, on the structure to which parallel spins first relaxed. With the two compared states relaxed and with the full k-points, this state lies 3.9 meV per Fe below the state whose large Fe spins are parallel. The list leaves out further states, from +60 up.", "This order ends lower than in the list, after a relaxation that strains the crystal by up to 3.4% and shifts atoms by up to 0.19 Å.", "Parallel spins gain 23 meV per Fe by a distortion that changes the crystal's symmetry, to which an opposed order led, and the comparison allows for that."]}}